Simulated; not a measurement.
{"material": "amorphous SiO₂/largely crystalline HfO₂ with an oxide layer of 50% In and 50% Nb", "family": "dipole layers between amorphous silica and largely crystalline hafnia", "design": {"dopant": "Nb", "codopant": "In", "share": 50}, "added_cations_1e14_per_cm2": {"In": 3.63, "Nb": 3.63}, "method": "Learned potentials made this structure. NEP89 quenched the two films, and PET-MAD relaxed them, and then, with every mass set to 25 u, melted the middle of the stack at 5000 K, held it at 3200 K for 4.5 ps, cooled it to 1400 K in 9 ps and then to 100 K, and relaxed it. r²SCAN at 500 eV (PAW, Γ point, dipole correction) then relaxed it for up to 12 steps, towards 0.12 eV/Å. Atoms tagged 0 stayed where the potentials put them, and those tagged 2 moved as one body. The undoped stacks' and crystalline oxides' values were calculated beforehand in the DFT code, with the same PAW files. A threshold shift is the vacuum step of a blank, which is the same stack with a layer of HfO₂, less this stack's.", "check_against_measurements": "This method missed its check: for six elements, differences between mean shifts were 0.32 V off, where 0.25 was allowed and predicting no change gives 0.44. That supports a large change's direction, and not its size. The other quantities are unchecked. No measured shift was compared for In. No measured shift was compared for Nb.", "limits": "There is no silicon channel, gate metal or fixed charge, and the layer was put at the interface by hand. The potentials have no explicit long-range electrostatics. PET-MAD's energies favour large dipoles more than r²SCAN's do, so it probably exaggerates differences between layers. The slab's free faces can set its gap. The melt's height is fixed by an assumed volume for each oxide, which the added thickness mostly repeats.", "note": "This is one small glass. Its step scatters from glass to glass by 0.6 to 1.2 V, depending on the layer, so only the mean of many is a prediction. A state's shares are as the DFT code divides it among the atoms, and another division would give other shares.", "zero_of_the_shifts": "The blank only adds HfO₂ to HfO₂, which should shift nothing, yet its vacuum step lies 0.26 ± 0.05 V from that of the stack with no layer, for an unknown cause. So the zero of these shifts is unsure by about that much, and those from the blank were mostly more negative than the measured ones. This layer's mean shift is negative from the blank and positive from the stack with no layer, so the calculation doesn't show which way it moves a threshold.", "threshold_shift_of_all_cells_V": {"mean": -0.036, "standard_error": 0.068, "cells": 126, "mean_from_the_stack_with_no_layer": 0.229}, "r2SCAN": {"vacuum_step_hafnia_less_silica_eV": -0.806, "slab_gap_eV": 3.138, "highest_filled_state_shares": {"O": 0.94, "Si": 0.0, "Hf": 0.06, "Nb": 0.0, "In": 0.0}, "lowest_empty_state_shares": {"O": 0.54, "Si": 0.05, "Hf": 0.03, "Nb": 0.06, "In": 0.32}, "threshold_shift_V": -0.546, "largest_force_left_eV_per_angstrom": 0.098, "dopants": {"In": {"effective_coordination_number": 5.16, "oxygen_bond_angstrom": 2.151, "share_of_its_oxygens_on_Si": 0.38, "share_of_its_oxygens_on_Hf": 0.5}, "Nb": {"effective_coordination_number": 4.56, "oxygen_bond_angstrom": 1.917, "share_of_its_oxygens_on_Si": 0.06, "share_of_its_oxygens_on_Hf": 0.59}}, "Si_O_Si_bridges": 43, "oxygens_on_one_Si": 10, "O_O_bonds": 0}, "structure_from_the_learned_potentials": {"cell_angstrom": [10.5, 10.5, 29.0], "elements": "O O O O Si O O Si O Si O Si O O O O O Si Si O O Si Si Si O Si O O O Si O O O Si Si O O O Si O Si O O Si O Si O O Si O O O O O Si O O O O O O Si O Si Si O O O Si O O Si O O Hf O O O O O Hf O Hf Hf O O O Hf Hf O Hf Hf O O Hf Hf O O O O O O O O O Hf O O Hf Hf O O O O O O O Hf O O O Hf Hf Hf O Hf Hf O O O Hf O O O Hf O O O Hf O Hf O Hf O O O O Nb O Nb In O O Nb O O In Nb In O O In O O O O O O", "tags": "111010101100111010101010011111110101000001110000000000011001110011110001112212122212112122222111111122121221212212112121112111222212211221112122111111111111111111111111", "positions_angstrom": [[6.34, 8.993, 17.908], [7.707, 8.178, 9.663], [7.172, 4.593, 13.011], [5.884, 2.443, 5.387], [10.128, 2.659, 10.196], [0.564, 1.267, 5.302], [2.845, 1.974, 12.596], [8.22, 1.629, 8.187], [8.964, 6.067, 9.125], [1.442, 0.206, 16.109], [4.979, 0.571, 7.153], [3.121, 4.092, 7.57], [7.125, 10.21, 11.342], [0.447, 8.784, 9.79], [1.298, 8.888, 12.39], [8.508, 2.124, 5.148], [9.282, 8.947, 11.732], [9.2, 8.319, 5.764], [1.474, 7.975, 8.842], [8.0, 7.351, 5.158], [5.551, 0.981, 9.691], [5.835, 0.018, 8.406], [7.79, 8.729, 11.195], [1.862, 1.843, 8.664], [3.276, 1.653, 5.518], [4.313, 7.784, 8.985], [8.613, 2.17, 9.723], [3.49, 4.812, 8.946], [10.384, 4.217, 9.863], [4.008, 5.092, 10.44], [4.878, 3.506, 13.685], [1.144, 6.376, 8.989], [7.012, 6.582, 7.436], [10.38, 5.818, 9.856], [3.934, 6.487, 6.057], [2.908, 8.458, 9.408], [9.583, 1.3, 7.384], [5.411, 6.386, 5.363], [4.66, 1.943, 6.337], [0.157, 7.94, 5.115], [6.974, 6.236, 5.834], [0.569, 2.628, 11.582], [2.786, 2.126, 9.984], [5.94, 3.708, 12.484], [1.915, 0.639, 7.573], [9.534, 1.0, 5.781], [1.792, 3.168, 7.702], [2.84, 7.321, 5.198], [8.152, 7.243, 8.396], [7.395, 0.229, 7.999], [2.162, 9.77, 5.312], [4.149, 7.168, 7.499], [7.429, 4.682, 5.516], [3.195, 5.057, 6.282], [1.643, 8.293, 5.695], [5.507, 3.376, 18.162], [4.515, 6.674, 10.196], [9.048, 9.944, 5.513], [7.467, 2.858, 7.429], [0.017, 6.674, 11.254], [5.281, 4.407, 11.141], [5.893, 0.795, 11.262], [4.41, 3.12, 7.426], [1.981, 0.748, 5.927], [2.209, 2.852, 11.376], [0.453, 1.58, 9.357], [5.394, 9.0, 8.812], [2.732, 4.417, 11.327], [7.337, 3.072, 5.821], [9.196, 7.953, 7.367], [1.437, 8.235, 7.292], [0.209, 8.323, 11.343], [3.897, 9.337, 14.277], [0.154, 8.573, 20.187], [2.17, 0.49, 23.457], [0.418, 6.888, 23.881], [7.443, 8.591, 20.182], [2.173, 9.736, 21.873], [4.258, 1.715, 16.207], [5.671, 9.744, 21.869], [9.169, 0.491, 23.455], [5.67, 7.217, 22.07], [9.098, 10.163, 19.779], [5.67, 0.493, 23.453], [6.019, 6.327, 18.599], [2.08, 0.781, 17.574], [5.67, 1.967, 22.063], [2.149, 4.581, 19.835], [7.421, 8.33, 22.353], [7.421, 4.448, 23.826], [5.67, 5.743, 23.458], [0.422, 3.076, 22.355], [3.921, 4.447, 23.83], [0.487, 0.517, 19.744], [3.405, 2.58, 14.578], [8.656, 10.325, 16.231], [9.083, 1.522, 18.615], [0.708, 3.159, 20.067], [1.952, 8.346, 18.486], [10.457, 3.752, 17.16], [0.42, 4.446, 23.826], [9.171, 7.212, 22.06], [9.553, 9.129, 14.894], [7.423, 6.89, 23.88], [4.162, 8.61, 16.778], [7.421, 3.08, 22.352], [2.17, 7.209, 22.067], [7.304, 0.65, 20.073], [3.919, 8.328, 22.357], [1.426, 4.87, 16.583], [7.421, 9.698, 23.828], [0.419, 9.696, 23.824], [8.979, 6.619, 18.683], [2.17, 1.959, 22.065], [7.208, 3.444, 20.115], [4.06, 8.592, 20.022], [3.918, 6.889, 23.885], [3.863, 2.076, 18.314], [9.171, 1.962, 22.065], [3.852, 5.84, 19.839], [3.9, 3.327, 20.172], [7.135, 2.051, 18.582], [3.92, 3.079, 22.355], [0.436, 2.175, 18.312], [10.432, 0.825, 16.364], [2.122, 9.916, 19.766], [2.17, 5.739, 23.458], [5.67, 4.495, 21.871], [3.92, 1.639, 23.881], [3.922, 9.697, 23.83], [5.788, 9.772, 19.773], [7.419, 1.64, 23.878], [9.168, 9.74, 21.87], [2.376, 3.474, 17.971], [3.651, 7.218, 18.357], [9.171, 4.489, 21.869], [0.42, 1.637, 23.884], [8.951, 9.226, 17.903], [5.573, 4.628, 19.747], [7.36, 1.28, 16.661], [9.17, 5.742, 23.452], [2.023, 7.002, 14.41], [0.421, 8.325, 22.352], [2.172, 4.488, 21.874], [5.278, 7.06, 14.316], [5.492, 0.78, 18.367], [9.513, 6.586, 14.078], [3.68, 7.532, 15.209], [7.501, 6.914, 16.167], [7.417, 7.408, 17.907], [5.784, 9.097, 13.391], [0.582, 5.97, 20.29], [6.326, 2.177, 11.966], [0.289, 7.091, 18.925], [7.016, 7.807, 12.316], [2.196, 3.968, 15.044], [7.414, 6.342, 14.019], [0.217, 7.661, 14.969], [5.43, 10.434, 16.368], [1.509, 9.127, 15.846], [6.854, 9.801, 15.015], [2.642, 10.332, 12.935], [3.537, 0.736, 19.792], [1.873, 5.941, 18.3], [0.259, 6.687, 16.6], [3.54, 6.164, 16.541], [2.082, 0.913, 14.776], [4.731, 10.462, 12.08]]}, "structure_after_r2SCAN": {"cell_angstrom": [10.5, 10.5, 29.0], "elements": "O O O O Si O O Si O Si O Si O O O O O Si Si O O Si Si Si O Si O O O Si O O O Si Si O O O Si O Si O O Si O Si O O Si O O O O O Si O O O O O O Si O Si Si O O O Si O O Si O O Hf O O O O O Hf O Hf Hf O O O Hf Hf O Hf Hf O O Hf Hf O O O O O O O O O Hf O O Hf Hf O O O O O O O Hf O O O Hf Hf Hf O Hf Hf O O O Hf O O O Hf O O O Hf O Hf O Hf O O O O Nb O Nb In O O Nb O O In Nb In O O In O O O O O O", "tags": "111010101100111010101010011111110101000001110000000000011001110011110001112212122212112122222111111122121221212212112121112111222212211221112122111111111111111111111111", "positions_angstrom": [[5.933, 8.83, 17.689], [7.657, 8.171, 9.631], [7.043, 4.391, 13.031], [5.884, 2.443, 5.387], [10.12, 2.645, 10.178], [0.564, 1.267, 5.302], [2.796, 1.912, 12.51], [8.22, 1.629, 8.187], [8.952, 6.056, 9.11], [1.098, 0.063, 15.88], [4.979, 0.571, 7.153], [3.121, 4.092, 7.57], [7.005, 10.117, 11.364], [0.369, 8.736, 9.725], [1.221, 8.843, 12.292], [8.508, 2.124, 5.148], [9.203, 8.869, 11.696], [9.2, 8.319, 5.764], [1.449, 7.94, 8.832], [8.0, 7.351, 5.158], [5.532, 0.968, 9.689], [5.835, 0.018, 8.406], [7.704, 8.654, 11.184], [1.862, 1.843, 8.664], [3.276, 1.653, 5.518], [4.297, 7.771, 8.992], [8.606, 2.152, 9.726], [3.479, 4.826, 8.935], [10.378, 4.182, 9.781], [3.987, 5.074, 10.433], [4.639, 3.521, 13.659], [1.131, 6.34, 8.943], [7.012, 6.582, 7.436], [10.373, 5.781, 9.813], [3.934, 6.487, 6.057], [2.876, 8.408, 9.428], [9.583, 1.3, 7.384], [5.411, 6.386, 5.363], [4.66, 1.943, 6.337], [0.157, 7.94, 5.115], [6.974, 6.236, 5.834], [0.539, 2.654, 11.562], [2.789, 2.152, 9.962], [5.765, 3.59, 12.498], [1.915, 0.639, 7.573], [9.534, 1.0, 5.781], [1.792, 3.168, 7.702], [2.84, 7.321, 5.198], [8.152, 7.243, 8.396], [7.395, 0.229, 7.999], [2.162, 9.77, 5.312], [4.149, 7.168, 7.499], [7.429, 4.682, 5.516], [3.195, 5.057, 6.282], [1.643, 8.293, 5.695], [5.08, 3.166, 17.924], [4.518, 6.654, 10.202], [9.048, 9.944, 5.513], [7.467, 2.858, 7.429], [0.004, 6.624, 11.212], [5.224, 4.306, 11.108], [5.757, 0.678, 11.264], [4.41, 3.12, 7.426], [1.981, 0.748, 5.927], [2.175, 2.862, 11.342], [0.459, 1.553, 9.363], [5.357, 9.007, 8.811], [2.689, 4.428, 11.309], [7.337, 3.072, 5.821], [9.196, 7.953, 7.367], [1.437, 8.235, 7.292], [0.131, 8.272, 11.274], [3.726, 9.257, 14.254], [-0.267, 8.307, 19.95], [1.721, 0.193, 23.209], [-0.031, 6.591, 23.633], [6.985, 8.324, 19.919], [1.724, 9.439, 21.625], [3.912, 1.531, 16.026], [5.222, 9.447, 21.621], [8.72, 0.194, 23.207], [5.222, 6.92, 21.822], [8.666, 9.916, 19.555], [5.221, 0.196, 23.206], [5.581, 6.113, 18.41], [1.718, 0.573, 17.365], [5.221, 1.67, 21.816], [1.717, 4.309, 19.596], [6.972, 8.033, 22.105], [6.972, 4.151, 23.578], [5.221, 5.446, 23.21], [-0.027, 2.779, 22.107], [3.472, 4.15, 23.582], [0.081, 0.237, 19.468], [3.151, 2.531, 14.475], [8.268, 10.142, 16.033], [8.666, 1.261, 18.38], [0.282, 2.876, 19.824], [1.54, 8.077, 18.262], [9.999, 3.508, 16.928], [-0.029, 4.149, 23.578], [8.722, 6.915, 21.812], [9.222, 8.935, 14.734], [6.974, 6.593, 23.632], [3.761, 8.358, 16.637], [6.972, 2.783, 22.104], [1.721, 6.912, 21.819], [6.87, 0.396, 19.822], [3.47, 8.031, 22.109], [0.961, 4.615, 16.373], [6.972, 9.401, 23.58], [-0.03, 9.398, 23.576], [8.564, 6.404, 18.461], [1.721, 1.662, 21.817], [6.776, 3.194, 19.881], [3.631, 8.292, 19.804], [3.469, 6.592, 23.637], [3.45, 1.824, 18.116], [8.722, 1.665, 21.818], [3.417, 5.548, 19.641], [3.463, 3.03, 19.925], [6.721, 1.826, 18.335], [3.471, 2.782, 22.107], [0.011, 1.914, 18.073], [10.077, 0.638, 16.142], [1.71, 9.635, 19.535], [1.721, 5.442, 23.21], [5.221, 4.198, 21.623], [3.471, 1.342, 23.633], [3.473, 9.4, 23.582], [5.304, 9.583, 19.531], [6.97, 1.344, 23.631], [8.719, 9.442, 21.622], [1.945, 3.227, 17.718], [3.26, 6.943, 18.164], [8.722, 4.192, 21.621], [-0.029, 1.34, 23.636], [8.533, 9.007, 17.687], [5.146, 4.378, 19.516], [6.958, 1.093, 16.42], [8.721, 5.445, 23.204], [1.713, 6.867, 14.207], [-0.028, 8.028, 22.104], [1.724, 4.191, 21.626], [4.932, 6.878, 14.049], [5.086, 0.581, 18.11], [9.251, 6.397, 13.919], [3.358, 7.312, 15.04], [7.101, 6.761, 16.016], [6.989, 7.233, 17.77], [5.525, 8.85, 13.228], [0.158, 5.685, 20.032], [6.098, 2.031, 12.054], [-0.113, 6.836, 18.682], [6.913, 7.667, 12.219], [1.81, 3.827, 14.818], [7.162, 6.19, 13.941], [-0.088, 7.506, 14.806], [5.021, 10.19, 16.107], [1.194, 8.993, 15.605], [6.566, 9.577, 14.846], [2.52, 10.275, 12.876], [3.212, 0.383, 19.568], [1.49, 5.68, 18.057], [-0.105, 6.5, 16.424], [3.238, 5.923, 16.309], [1.768, 0.838, 14.596], [4.551, 10.285, 11.938]]}, "run_times": ["melt and quench of 2 cells with the learned potential PET-MAD, 64 runs (168 atoms): 4,223 to 6,777 s each on 4 vCPUs (AMD EPYC).", "r²SCAN relaxation, 127 runs (168 atoms): 143 to 1,041 s each on 16 vCPUs (AMD EPYC, Intel Xeon).", "HSE06 single point, 4 runs (168 atoms): 606 to 761 s each on 16 vCPUs (AMD EPYC, Intel Xeon)."]}